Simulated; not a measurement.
{"formula": "MgGeP2", "space_group": "I-42d", "property": "phonon-limited carrier mobility", "of": {"carriers": "electrons"}, "method": {"name": "Iterated Boltzmann equation with all phonons and electron–phonon matrix elements in PBEsol at the structure given, dipoles and quadrupoles included, on bands that our own script fitted to HSE06's, with spin–orbit coupling in the bands but not in the permittivities", "program": "ABINIT 10.8.3, and our DFT code for HSE06's bands", "known_error": "It leaves out defects, dopants and two-phonon scattering, and in our tests on ten mobilities it gave 0.7 to 3.2 times the measured value, and typically 1.7 times."}, "notes": ["The conductivity mass is the harmonic mean over three axes.", "Values without an axis are means over directions.", "The acoustic phonons' share is that of the resistivity's mean over directions, on the coarser mesh of wavevectors.", "The remaining notes are on the crystal's structure and ground state.", "The gap in r²SCAN is typically 20 to 30% too narrow, by our tests."], "caution": "Some of these results are doubtful; see the notes after them.", "structure": {"cell": {"a": 5.766, "c": 10.611}, "sites": [["Mg", "4a", 0, 0, 0], ["Ge", "4b", 0, 0, 0.5], ["P", "8d", 0.2805, 0.25, 0.125]], "relaxed_in": "r²SCAN", "starting_structure": "a calculated one from the Materials Project"}, "values": {"drift_mobility_300K_cm2_per_V_s": 480, "drift_mobility_by_axis_300K_cm2_per_V_s": {"a": 530, "c": 380}, "weighted_mobility_300K_cm2_per_V_s": 110, "diffusion_coefficient_300K_cm2_per_s": 12, "momentum_relaxation_time_300K_fs": 100, "acoustic_branches_share_of_resistance_to_nearest_5_percent": 15, "conductivity_mass_300K_in_electron_masses": 0.38, "conductivity_mass_by_axis_300K_in_electron_masses": {"a": 0.35, "c": 0.45}, "density_of_states_mass_of_all_valleys_300K_in_electron_masses": 0.38, "effective_density_of_states_300K_1e19_per_cm3": 0.6, "modelled_seebeck_coefficient_at_1e18_per_cm3_300K_microvolt_per_K": -330, "modelled_highest_power_factor_300K_microwatt_per_cm_K2": 13, "electronic_permittivity": 8.4, "static_permittivity": 10.8, "highest_phonon_energy_meV": 51}, "ground_state": {"method": "r²SCAN", "program": "our DFT code", "energy_above_hull_meV_per_atom": 4, "magnetic_order": "none"}, "notes_on_the_results": {"notes": ["Of the electrons, 90% lie in one valley at Γ and 10% in four valleys near k = (0.12, 0, 1) in the cell's reciprocal vectors (95 meV further from the gap). HSE06 can misplace one valley against another by 0.1 eV, which could change the mobility severalfold. The valleys' places and number are PBEsol's.", "The permittivities are PBEsol's, with its gap widened by 0.76 eV, as much as HSE06 widens it between PBEsol's edges. 1/ε∞ − 1/ε₀, together with the polar phonons' energy, sets how strongly those of long wavelength scatter. At shorter wavelengths the scattering keeps more of PBEsol's own screening.", "The Seebeck coefficient and the power factor are from a model with these carriers alone, in which the conductivity is a power of the energy, fitted to the Boltzmann equation's solution. The power factor is the highest within the doping that the model covers, at about 7 × 10¹⁸ per cm³. The model leaves out scattering by dopants, screening by their carriers, and phonon drag. In our tests on 19 samples of seven crystals, within the doping that it covers, it gave 0.3 to 1.4 times the measured Seebeck coefficients, and typically 0.8 times. It gave 1.2 to 6 times four measured power factors. With a third as many wavevectors the power factor is 18% higher.", "With PBEsol's own bands (conductivity mass 0.42 mₑ) and electronic permittivity (9.7), the mobility would be about 0.7 times as high. On PBEsol's own bands the main kind of valley holds only 52% of the electrons, so the result rests on HSE06's offsets between the valleys. With a third as many wavevectors for the carriers, the mobility is 16% higher, so a finer mesh would probably lower it further. That is for the mean. The coarser mesh gives 600 in the basal plane and 460 along c.", "The power factor's model takes all the valleys as one band. Where some lie a little further from the gap, as here, that can leave it too low, by as much as half."]}, "run_times": {"this_property": ["ABINIT, PBEsol search for band valleys with its ground state (8 atoms, bands with spin–orbit coupling): 38 min on 32 vCPUs (Intel Xeon).", "ABINIT, PBEsol DFPT electron–phonon coupling with its ground state and iterative Boltzmann mobilities (8 atoms, 3×3×3 q-mesh, k-meshes up to 42×42×42 near the band edge, bands with spin–orbit coupling): 2.3 h on 60 vCPUs (Intel Xeon)."]}}